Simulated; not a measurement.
{"formula": "Ac2BrF5", "space_group": "Immm", "property": "band gap", "method": {"name": "HSE06, without phonons or spin–orbit coupling, but for the values that name the coupling", "program": "dft"}, "notes": ["HSE06's band edges were sought on its k-mesh, at points where the ground state's bands lie at or near their edges, and where its own levels pointed to a narrower gap. So a place that symmetry doesn't fix is usually taken from those bands, and is only rough.", "The change that spin–orbit coupling makes to the gap is from HSE06 made self-consistent with it.", "Coordinates of k are in the reciprocal axes of the conventional cell."], "values": {"band_gap_eV": 6.68, "gap_type": "indirect", "valence_top_at": "near k = (0.35, 0, 0)", "conduction_bottom_at": "Γ", "least_direct_gap_eV": 6.72, "least_direct_gap_at": "Γ", "band_gap_with_spin_orbit_eV": 6.6, "gap_type_with_spin_orbit": "direct, or nearly so", "least_direct_gap_with_spin_orbit_eV": 6.6}, "structure": {"cell": {"a": 4.242, "b": 7.495, "c": 10.082}, "sites": [["Ac", "4i", 0, 0, 0.2664], ["Br", "2b", 0, 0.5, 0.5], ["F", "2c", 0.5, 0.5, 0], ["F", "8l", 0, 0.3202, 0.1883]], "relaxed_in": "r²SCAN", "starting_structure": "a calculated one from the Alexandria database"}, "ground_state": {"method": "r²SCAN", "program": "dft", "energy_above_hull_meV_per_atom": 41, "band_gap_eV": 6.04, "band_gap_with_spin_orbit_eV": 5.98, "magnetic_order": "none"}, "notes_on_the_results": {"on_the_method": {"known_error": "In our tests on 19 halides to which it gave over 6 eV, HSE06 was 2 eV narrower than the measured gap on average."}}, "run_times": {"this_property": ["HSE06 single point with band energies, 2 runs (8 atoms): 14 s (45 k-points, bands at 6 k-points) and 16 s (32 k-points, bands at 1 k-point) on 16 vCPUs (Intel Xeon).", "HSE06+SOC single point with band energies (8 atoms, 32 k-points, bands at 1 k-point): 4.1 min on 32 vCPUs (Intel Xeon).", "Together these used 2.3 vCPU-hours."]}}